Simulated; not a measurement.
{"material": "Ti₃SiC₂ on AlGaAs₂(001)", "family": "semiconductors under one contact", "design": {"semiconductor": "AlGaAs2", "face": "(001)", "contact": "Ti3SiC2"}, "name": "Ti₃SiC₂ on AlGaAs₂(001)", "semiconductor": "AlGaAs2", "semiconductor_face": "(001)", "contact": "Ti3SiC2", "contact_structure": "MAX phase", "contact_space_group": "P6_3/mmc", "spin": "none, so any magnetic order is left out", "terminating_element": null, "segregated_element": null, "method": "Periodic cells of alternating semiconductor and contact, each with two interfaces and its own orientation of the contact, which takes the strain. The learned potential PET-MAD chose each cell's endings and arrangement. Our DFT code then relaxed all but the semiconductor's middle in r²SCAN (PAW, 480 eV). A barrier joins r²SCAN's Fermi level to the bulk's HSE06 band edges through the electrostatic potential in that middle, with spin–orbit coupling in the valence edge. It and the interface energy are means of the cell's two interfaces. The interface energy is against the bulk semiconductor and the strained contact, whose strain energy is the learned potential's, at the chemical potentials given, which are in the middle of any range that is left free, and against the pure element for any added atoms. That with no reservoir has each cell at the potentials that favour it least, of those that the two crystals allow with the difference between the two mixed elements held as given. A relaxation has settled once its forces are under 0.12 eV/Å and the next step promises under 0.03 eV, or once they are under 0.35 eV/Å and two steps have gained under 0.03 eV.", "check_against_measurements": {"summary": "The calculated electron barriers were compared with 84 published values, for cleanly laid metals and a few silicides on 16 semiconductors, and their difference between two semiconductors under one contact was 0.42 eV off (root mean square), or 0.38 eV without two partly finished cases. Diamond, SiC, GaN and ZnO were then set aside, as their barriers had been 0.6 to 1.2 eV off in separate checks of changing the contact, and on the other eleven it was 0.30 eV off, against 0.58 eV for predicting none, with barriers that were 0.16 eV too low on average, and nearly 0.4 eV on ZnS, ZnTe and CdTe. The difference between two contacts on one III–V crystal was worse than predicting none, and so was that between two nitrides or other such compounds on Si or Ge. On Ge, counting a later comparison, six of the seven contacts that were calculated under 0.35 eV measure 0.49 to 0.60. The ordered alloys, InAs, GaSb, AlSb, AlP, BP, BAs, BeTe, CdSe, the polar faces of CdS, compound contacts on any of these but Si and Ge, hole barriers, interface energies and the effect of changing the face are unchecked.", "properties": {"electron barrier": {"bar": "missed, with an error in a change of 0.42 eV, against a bar of 0.40 and 1.50 for predicting no change, once two partly finished cases are counted", "least_change_taken_as_resolved": "0.45 eV"}}, "failed": {"a barrier's change between two contacts on one III–V crystal": "an error in a change of 0.22 eV, against a bar of 0.40 and 0.17 for predicting no change", "a barrier's change between two nitrides or other such compounds on Si or Ge": "an error in a change of 0.36 eV, against a bar of 0.40 and 0.26 for predicting no change"}}, "notes": ["arsenic's chemical potential is against its layers as r²SCAN relaxed them, which lie much further apart than in grey arsenic", "every interface is clean and at 0 K; the search lets the outer 3 to 4 Å of each crystal mix, which for a reactive metal can take up most or all of the contact, as that may be only 11 Å thick", "the search is short and can miss the lowest arrangement, and the barriers have no image lowering or band bending", "the k-mesh is shifted to leave out the zone's centre, so states at a band's very edge aren't sampled; a negative barrier means that the Fermi level lies in the band, and its size is rough", "VASP supplied the band edges' small steps from the k-mesh to the true extrema, and the spin–orbit shift", "the two mixed elements' chemical potentials differ as the energies of formation of AlAs and GaAs do, or as nearly as the contact allows", "AlGaAs₂ is an ordered crystal, which stands for the alloy with equal parts", "a parent compound's calculated gap is 0.2 to 0.4 eV too narrow, so this crystal's is probably narrower than the real alloy's"], "caution": "Some of these results are doubtful; see the notes after them.", "electron_barrier_eV": 0.72, "hole_barrier_eV": 1.02, "hse06_band_gap_eV": 1.74, "interface_energy_J_per_m2": -0.61, "interface_energy_with_no_reservoir_J_per_m2": 1.47, "values_are": "means over the cells", "cells_without_a_result": 0, "barrier_standard_error_eV": 0.1, "barrier_standard_error_is": "from the 0.14 eV by which such a contact's cells usually scatter", "chemical_potentials_against_the_elements_eV": {"Al": -0.79, "Ga": -0.45, "As": -0.45, "Ti": -0.65, "Si": -1.95, "C": -0.97}, "cells": [{"contact_face": "(0001)", "contact_strains_percent": [2.9, -3.9], "area_angstrom2": 96.7, "formula": "C48Al24As55Ga24Si12Ti72", "electron_barrier_eV": 0.81, "hole_barrier_eV": 0.93, "interface_energy_J_per_m2": -0.59, "rough_electron_barriers_at_the_semiconductors_upper_and_lower_faces_from_the_field_in_its_middle_eV": [0.9, 0.73], "k_mesh": [4, 4, 1], "largest_force_eV_per_angstrom": 0.111, "relaxation_settled": true, "thickest_mixed_layer_angstrom": 0.0, "contact_atoms": 132, "contact_atoms_over_3.6_angstrom_from_the_semiconductors": 86, "structure_from_the_learned_potential": {"lattice_angstrom": [[4.015, 8.029, 0.0], [-8.029, 8.029, 0.0], [-2.885, 4.043, 40.416]], "species": ["Ti", "Ti", "Ti", "Ti", "Ti", "Ti", "Ti", "Ti", "Ti", "Ti", "Ti", "Ti", "C", "C", "C", "C", "C", "C", "C", "C", "C", "C", "C", "C", "Ti", "Ti", "Ti", "Ti", "Ti", "Ti", "Ti", "Ti", "Ti", "Ti", "Ti", "Ti", "As", "As", "As", "As", "As", "As", "As", "Al", "Al", "Al", "Al", "Al", "Al", "As", "As", "As", "As", "As", "As", "Ga", "Ga", "Ga", "Ga", "Ga", "Ga", "As", "As", "As", "As", "As", "As", "Al", "Al", "Al", "Al", "Al", "Al", "As", "As", "As", "As", "As", "As", "Ga", "Ga", "Ga", "Ga", "Ga", "Ga", "As", "As", "As", "As", "As", "As", "Al", "Al", "Al", "Al", "Al", "Al", "As", "As", "As", "As", "As", "As", "Ga", "Ga", "Ga", "Ga", "Ga", "Ga", "As", "As", "As", "As", "As", "As", "Al", "Al", "Al", "Al", "Al", "Al", "As", "As", "As", "As", "As", "As", "Ga", "Ga", "Ga", "Ga", "Ga", "Ga", "As", "As", "As", "As", "As", "As", "Ti", "Ti", "Ti", "Ti", "Ti", "Ti", "Ti", "Ti", "Ti", "Ti", "Ti", "Ti", "C", "C", "C", "C", "C", "C", "C", "C", "C", "C", "C", "C", "Ti", "Ti", "Ti", "Ti", "Ti", "Ti", "Ti", "Ti", "Ti", "Ti", "Ti", "Ti", "C", "C", "C", "C", "C", "C", "C", "C", "C", "C", "C", "C", "Ti", "Ti", "Ti", "Ti", "Ti", "Ti", "Ti", "Ti", "Ti", "Ti", "Ti", "Ti", "Si", "Si", "Si", "Si", "Si", "Si", "Si", "Si", "Si", "Si", "Si", "Si", "Ti", "Ti", "Ti", "Ti", "Ti", "Ti", "Ti", "Ti", "Ti", "Ti", "Ti", "Ti", "C", "C", "C", "C", "C", "C", "C", "C", "C", "C", "C", "C"], "cartesian_positions_angstrom": [[-4.577, 9.801, -15.832], [-1.556, 9.767, -15.83], [0.438, 1.766, -15.816], [-4.241, 4.439, -15.821], [-5.911, 7.1, -15.816], [-3.237, 12.476, -15.806], [-2.906, 7.094, -15.812], [-1.232, 4.436, -15.801], [1.436, 9.768, -15.807], [3.127, 7.086, -15.793], [1.78, 4.443, -15.784], [0.106, 7.09, -15.788], [-3.122, 10.679, -14.533], [-1.444, 7.983, -14.527], [1.575, 7.978, -14.512], [-4.449, 8.015, -14.519], [-0.112, 10.61, -14.515], [-6.144, 10.716, -14.497], [-1.13, 2.639, -14.496], [-7.458, 7.986, -14.493], [-2.793, 5.337, -14.483], [-1.768, 13.381, -14.477], [0.221, 5.337, -14.43], [-4.777, 13.372, -14.432], [-5.989, 8.919, -13.512], [-2.978, 8.907, -13.488], [-1.63, 11.578, -13.489], [3.027, 8.886, -13.47], [-2.717, 3.558, -13.467], [-4.649, 11.609, -13.414], [0.31, 3.583, -13.402], [-1.35, 6.218, -13.374], [0.017, 8.816, -13.361], [-4.335, 6.265, -13.361], [-3.264, 14.261, -13.354], [1.713, 6.217, -13.347], [-4.215, 4.383, -11.466], [-1.88, 7.979, -11.395], [-5.977, 7.755, -11.375], [1.864, 8.048, -11.373], [-2.967, 12.072, -11.343], [1.836, 4.092, -11.331], [-1.41, 4.126, -11.315], [-2.104, 10.05, -10.038], [-6.046, 9.952, -10.028], [-1.958, 2.042, -9.966], [-1.957, 13.893, -9.884], [1.999, 6.087, -9.861], [-1.919, 6.073, -9.844], [-0.032, 10.098, -8.634], [-4.062, 9.974, -8.559], [0.022, 1.956, -8.539], [-3.998, 14.065, -8.5], [-3.97, 6.036, -8.47], [0.043, 6.07, -8.428], [-4.032, 12.022, -7.129], [-0.002, 8.118, -7.102], [0.008, 12.036, -7.099], [0.02, 3.997, -7.096], [-4.025, 8.025, -7.06], [-4.018, 16.041, -7.064], [-2.015, 12.035, -5.692], [-6.028, 8.029, -5.652], [2.017, 4.003, -5.671], [1.997, 8.048, -5.667], [-1.998, 4.0, -5.68], [-2.001, 8.047, -5.669], [-2.007, 10.037, -4.256], [-6.022, 6.022, -4.256], [-6.022, 10.037, -4.256], [2.007, 6.022, -4.256], [2.007, 10.037, -4.256], [-2.007, 6.022, -4.256], [0.0, 10.037, -2.844], [-4.015, 6.022, -2.844], [-4.015, 10.037, -2.844], [-4.015, 14.051, -2.844], [0.0, 2.007, -2.844], [0.0, 6.022, -2.844], [0.0, 12.044, -1.422], [-4.015, 8.029, -1.422], [-4.015, 12.044, -1.422], [0.0, 0.0, -1.422], [0.0, 4.015, -1.422], [0.0, 8.029, -1.422], [-2.007, 12.044, 0.0], [-6.022, 8.029, 0.0], [2.007, 4.015, 0.0], [2.007, 8.029, 0.0], [-2.007, 4.015, 0.0], [-2.007, 8.029, 0.0], [-2.007, 10.037, 1.411], [-6.022, 6.022, 1.411], [-6.022, 10.037, 1.411], [2.007, 6.022, 1.411], [2.007, 10.037, 1.411], [-2.007, 6.022, 1.411], [0.0, 10.037, 2.822], [-4.015, 6.022, 2.822], [-4.015, 10.037, 2.822], [-4.015, 14.051, 2.822], [0.0, 2.007, 2.822], [0.0, 6.022, 2.822], [0.0, 12.044, 4.245], [-4.015, 8.029, 4.245], [-4.015, 12.044, 4.245], [0.0, 0.0, 4.245], [0.0, 4.015, 4.245], [0.0, 8.029, 4.245], [-1.998, 12.065, 5.702], [-6.015, 8.02, 5.683], [2.014, 3.961, 5.656], [2.01, 8.004, 5.651], [-2.023, 4.1, 5.668], [-2.013, 8.025, 5.676], [-2.003, 2.043, 6.947], [2.011, 5.965, 7.027], [-2.122, 10.03, 7.081], [-5.903, 10.008, 7.121], [-6.0, 6.048, 7.148], [-2.05, 6.074, 7.176], [0.015, 10.002, 8.32], [-0.026, 2.015, 8.353], [-4.048, 13.958, 8.488], [0.031, 5.938, 8.494], [-3.989, 9.734, 8.61], [-4.035, 6.084, 8.712], [3.851, 8.028, 9.69], [0.128, 8.027, 9.71], [-3.978, 11.833, 9.765], [0.006, 11.92, 9.78], [-0.004, 3.906, 9.899], [-4.004, 7.148, 11.021], [-5.963, 11.757, 11.293], [-2.061, 3.909, 11.308], [1.987, 8.227, 11.32], [-1.971, 11.867, 11.319], [-1.529, 8.381, 11.381], [-6.572, 8.304, 11.403], [0.895, 2.212, 13.267], [-4.224, 10.304, 13.275], [-3.881, 4.897, 13.277], [-2.182, 2.207, 13.286], [-1.241, 10.242, 13.289], [0.426, 7.616, 13.3], [3.513, 7.616, 13.313], [-0.906, 4.9, 13.362], [-2.576, 7.554, 13.391], [-2.824, 12.966, 13.4], [-5.505, 7.56, 13.413], [2.146, 4.956, 13.422], [-0.631, 1.346, 14.361], [0.34, 9.365, 14.365], [-2.687, 9.376, 14.385], [-4.325, 12.042, 14.393], [0.684, 4.01, 14.395], [-5.65, 9.388, 14.404], [-1.004, 6.673, 14.424], [2.01, 6.737, 14.425], [-2.326, 4.0, 14.438], [-1.32, 12.036, 14.446], [-2.991, 14.727, 14.461], [-3.997, 6.627, 14.493], [0.225, 11.141, 15.702], [1.906, 8.477, 15.704], [-0.761, 3.107, 15.709], [-2.786, 11.136, 15.721], [-7.125, 8.484, 15.722], [-1.11, 8.475, 15.72], [-5.785, 11.143, 15.725], [0.558, 5.809, 15.724], [-2.452, 5.776, 15.733], [-4.115, 8.48, 15.732], [-4.452, 13.842, 15.742], [-5.449, 5.778, 15.754], [0.449, 7.581, 17.009], [2.12, 4.903, 17.022], [-4.236, 10.252, 17.024], [-2.558, 7.574, 17.024], [-0.885, 4.893, 17.024], [0.786, 2.225, 17.018], [-5.571, 7.577, 17.032], [-3.898, 4.885, 17.037], [-2.226, 2.222, 17.011], [3.46, 7.583, 17.018], [-2.901, 12.923, 17.035], [-1.225, 10.248, 17.015], [0.326, 9.355, 18.118], [1.997, 6.684, 18.127], [-4.363, 12.03, 18.135], [-2.685, 9.351, 18.128], [-1.011, 6.678, 18.127], [0.661, 4.003, 18.127], [-5.696, 9.353, 18.134], [-4.02, 6.676, 18.136], [-2.348, 3.995, 18.131], [-0.679, 1.328, 18.124], [-3.02, 14.709, 18.136], [-1.35, 12.022, 18.137], [-1.158, 8.448, 20.168], [0.509, 5.775, 20.166], [-5.856, 11.109, 20.168], [-4.164, 8.44, 20.171], [-2.494, 5.768, 20.17], [-0.83, 3.083, 20.166], [-7.189, 8.442, 20.168], [-5.507, 5.762, 20.172], [0.176, 11.104, 20.168], [1.839, 8.448, 20.165], [-4.514, 13.801, 20.168], [-2.836, 11.1, 20.17], [0.327, 9.358, 22.21], [2.002, 6.684, 22.2], [-4.356, 12.026, 22.196], [-2.681, 9.354, 22.213], [-1.01, 6.686, 22.204], [0.66, 4.004, 22.197], [-5.692, 9.352, 22.201], [-4.019, 6.678, 22.208], [-2.349, 4.004, 22.204], [-0.676, 1.325, 22.199], [-3.014, 14.706, 22.201], [-1.342, 12.025, 22.205], [0.45, 7.586, 23.317], [2.124, 4.896, 23.298], [-4.232, 10.247, 23.313], [-2.558, 7.581, 23.325], [-0.889, 4.903, 23.306], [0.786, 2.22, 23.306], [-5.568, 7.574, 23.314], [-3.896, 4.893, 23.313], [-2.223, 2.224, 23.313], [3.464, 7.578, 23.307], [-2.892, 12.915, 23.304], [-1.22, 10.25, 23.322]]}, "structure_relaxed_in_r2scan": {"lattice_angstrom": [[4.015, 8.029, 0.0], [-8.029, 8.029, 0.0], [-2.903, 4.03, 40.367]], "species": ["Ti", "Ti", "Ti", "Ti", "Ti", "Ti", "Ti", "Ti", "Ti", "Ti", "Ti", "Ti", "C", "C", "C", "C", "C", "C", "C", "C", "C", "C", "C", "C", "Ti", "Ti", "Ti", "Ti", "Ti", "Ti", "Ti", "Ti", "Ti", "Ti", "Ti", "Ti", "As", "As", "As", "As", "As", "As", "As", "Al", "Al", "Al", "Al", "Al", "Al", "As", "As", "As", "As", "As", "As", "Ga", "Ga", "Ga", "Ga", "Ga", "Ga", "As", "As", "As", "As", "As", "As", "Al", "Al", "Al", "Al", "Al", "Al", "As", "As", "As", "As", "As", "As", "Ga", "Ga", "Ga", "Ga", "Ga", "Ga", "As", "As", "As", "As", "As", "As", "Al", "Al", "Al", "Al", "Al", "Al", "As", "As", "As", "As", "As", "As", "Ga", "Ga", "Ga", "Ga", "Ga", "Ga", "As", "As", "As", "As", "As", "As", "Al", "Al", "Al", "Al", "Al", "Al", "As", "As", "As", "As", "As", "As", "Ga", "Ga", "Ga", "Ga", "Ga", "Ga", "As", "As", "As", "As", "As", "As", "Ti", "Ti", "Ti", "Ti", "Ti", "Ti", "Ti", "Ti", "Ti", "Ti", "Ti", "Ti", "C", "C", "C", "C", "C", "C", "C", "C", "C", "C", "C", "C", "Ti", "Ti", "Ti", "Ti", "Ti", "Ti", "Ti", "Ti", "Ti", "Ti", "Ti", "Ti", "C", "C", "C", "C", "C", "C", "C", "C", "C", "C", "C", "C", "Ti", "Ti", "Ti", "Ti", "Ti", "Ti", "Ti", "Ti", "Ti", "Ti", "Ti", "Ti", "Si", "Si", "Si", "Si", "Si", "Si", "Si", "Si", "Si", "Si", "Si", "Si", "Ti", "Ti", "Ti", "Ti", "Ti", "Ti", "Ti", "Ti", "Ti", "Ti", "Ti", "Ti", "C", "C", "C", "C", "C", "C", "C", "C", "C", "C", "C", "C"], "cartesian_positions_angstrom": [[-4.566, 9.806, -15.806], [-1.543, 9.78, -15.811], [0.453, 1.773, -15.787], [-4.23, 4.445, -15.8], [-5.897, 7.114, -15.787], [-3.216, 12.473, -15.784], [-2.889, 7.103, -15.789], [-1.224, 4.432, -15.771], [1.455, 9.779, -15.785], [3.13, 7.106, -15.772], [1.79, 4.444, -15.755], [0.12, 7.098, -15.771], [-3.104, 10.688, -14.521], [-1.442, 7.996, -14.518], [1.579, 7.994, -14.503], [-4.448, 8.026, -14.492], [-0.099, 10.624, -14.484], [-6.126, 10.708, -14.486], [-1.123, 2.639, -14.465], [-7.453, 8.0, -14.476], [-2.785, 5.334, -14.445], [-1.766, 13.372, -14.456], [0.226, 5.31, -14.415], [-4.781, 13.369, -14.393], [-5.99, 8.936, -13.466], [-2.982, 8.93, -13.486], [-1.624, 11.569, -13.471], [3.035, 8.893, -13.441], [-2.695, 3.549, -13.425], [-4.648, 11.587, -13.396], [0.336, 3.558, -13.368], [-1.331, 6.236, -13.371], [0.019, 8.825, -13.39], [-4.339, 6.271, -13.357], [-3.268, 14.277, -13.361], [1.687, 6.248, -13.344], [-4.235, 4.375, -11.458], [-1.967, 7.937, -11.397], [-6.013, 7.706, -11.359], [1.839, 8.033, -11.358], [-2.934, 12.057, -11.324], [1.906, 4.114, -11.335], [-1.341, 4.125, -11.317], [-2.142, 10.018, -10.046], [-6.06, 9.93, -10.098], [-1.966, 2.054, -10.017], [-1.966, 13.878, -9.866], [1.999, 6.084, -9.865], [-1.924, 6.04, -9.858], [-0.043, 10.101, -8.655], [-4.094, 9.974, -8.563], [0.015, 1.966, -8.564], [-4.0, 14.057, -8.48], [-3.975, 6.022, -8.458], [0.035, 6.062, -8.426], [-4.048, 12.01, -7.125], [0.001, 8.12, -7.113], [0.001, 12.026, -7.094], [0.014, 3.986, -7.106], [-4.029, 8.023, -7.062], [-4.017, 16.057, -7.076], [-2.025, 12.033, -5.69], [-6.032, 8.031, -5.653], [2.005, 4.002, -5.67], [1.998, 8.05, -5.672], [-2.0, 3.998, -5.68], [-2.001, 8.049, -5.674], [-2.007, 10.037, -4.256], [-6.022, 6.022, -4.256], [-6.022, 10.037, -4.256], [2.007, 6.022, -4.256], [2.007, 10.037, -4.256], [-2.007, 6.022, -4.256], [0.0, 10.037, -2.844], [-4.015, 6.022, -2.844], [-4.015, 10.037, -2.844], [-4.015, 14.051, -2.844], [0.0, 2.007, -2.844], [0.0, 6.022, -2.844], [0.0, 12.044, -1.422], [-4.015, 8.029, -1.422], [-4.015, 12.044, -1.422], [0.0, 0.0, -1.422], [0.0, 4.015, -1.422], [0.0, 8.029, -1.422], [-2.007, 12.044, 0.0], [-6.022, 8.029, 0.0], [2.007, 4.015, 0.0], [2.007, 8.029, 0.0], [-2.007, 4.015, 0.0], [-2.007, 8.029, 0.0], [-2.007, 10.037, 1.411], [-6.022, 6.022, 1.411], [-6.022, 10.037, 1.411], [2.007, 6.022, 1.411], [2.007, 10.037, 1.411], [-2.007, 6.022, 1.411], [0.0, 10.037, 2.822], [-4.015, 6.022, 2.822], [-4.015, 10.037, 2.822], [-4.015, 14.051, 2.822], [0.0, 2.007, 2.822], [0.0, 6.022, 2.822], [0.0, 12.044, 4.245], [-4.015, 8.029, 4.245], [-4.015, 12.044, 4.245], [0.0, 0.0, 4.245], [0.0, 4.015, 4.245], [0.0, 8.029, 4.245], [-1.998, 12.073, 5.692], [-6.015, 8.03, 5.68], [2.013, 3.976, 5.654], [2.012, 8.01, 5.643], [-2.021, 4.1, 5.656], [-2.011, 8.029, 5.668], [-1.996, 2.047, 6.946], [2.02, 5.981, 7.038], [-2.119, 10.039, 7.077], [-5.893, 10.025, 7.124], [-5.993, 6.056, 7.151], [-2.051, 6.074, 7.17], [0.018, 10.003, 8.309], [-0.017, 2.034, 8.349], [-4.037, 13.986, 8.502], [0.032, 5.961, 8.487], [-3.976, 9.765, 8.622], [-4.028, 6.1, 8.713], [3.84, 8.062, 9.708], [0.12, 8.044, 9.725], [-3.958, 11.873, 9.801], [0.036, 11.919, 9.768], [0.013, 3.933, 9.899], [-4.023, 7.134, 11.06], [-5.958, 11.773, 11.276], [-2.037, 3.87, 11.299], [1.972, 8.23, 11.322], [-1.904, 11.889, 11.317], [-1.549, 8.418, 11.382], [-6.577, 8.38, 11.413], [0.869, 2.214, 13.3], [-4.25, 10.252, 13.29], [-3.902, 4.881, 13.302], [-2.214, 2.22, 13.318], [-1.232, 10.245, 13.332], [0.421, 7.607, 13.316], [3.502, 7.6, 13.332], [-0.909, 4.896, 13.358], [-2.594, 7.552, 13.382], [-2.855, 12.942, 13.379], [-5.508, 7.538, 13.402], [2.126, 4.959, 13.403], [-0.65, 1.332, 14.356], [0.33, 9.341, 14.386], [-2.685, 9.36, 14.396], [-4.348, 12.013, 14.37], [0.678, 4.014, 14.394], [-5.666, 9.359, 14.414], [-1.02, 6.669, 14.409], [2.01, 6.73, 14.432], [-2.335, 4.001, 14.438], [-1.34, 12.038, 14.442], [-2.991, 14.711, 14.44], [-4.002, 6.614, 14.487], [0.227, 11.131, 15.711], [1.901, 8.469, 15.704], [-0.773, 3.108, 15.71], [-2.784, 11.134, 15.717], [-7.119, 8.465, 15.728], [-1.121, 8.462, 15.725], [-5.795, 11.142, 15.719], [0.557, 5.801, 15.722], [-2.456, 5.772, 15.732], [-4.123, 8.457, 15.743], [-4.456, 13.838, 15.74], [-5.457, 5.778, 15.746], [0.448, 7.573, 16.991], [2.119, 4.902, 16.998], [-4.238, 10.245, 16.992], [-2.566, 7.566, 17.01], [-0.887, 4.892, 17.008], [0.782, 2.222, 16.986], [-5.572, 7.568, 17.018], [-3.903, 4.885, 17.021], [-2.228, 2.218, 16.988], [3.46, 7.574, 17.0], [-2.904, 12.922, 17.014], [-1.228, 10.243, 16.992], [0.326, 9.35, 18.093], [1.996, 6.679, 18.112], [-4.363, 12.016, 18.109], [-2.688, 9.35, 18.104], [-1.009, 6.672, 18.108], [0.663, 3.99, 18.109], [-5.698, 9.352, 18.109], [-4.021, 6.669, 18.131], [-2.348, 3.984, 18.112], [-0.677, 1.322, 18.095], [-3.017, 14.701, 18.121], [-1.348, 12.009, 18.115], [-1.159, 8.469, 20.157], [0.499, 5.757, 20.153], [-5.849, 11.106, 20.155], [-4.16, 8.473, 20.162], [-2.489, 5.756, 20.159], [-0.834, 3.082, 20.153], [-7.183, 8.483, 20.154], [-5.529, 5.736, 20.161], [0.179, 11.098, 20.157], [1.836, 8.488, 20.149], [-4.502, 13.766, 20.15], [-2.85, 11.103, 20.159], [0.324, 9.353, 22.218], [2.002, 6.678, 22.189], [-4.354, 12.01, 22.194], [-2.683, 9.348, 22.22], [-1.01, 6.68, 22.203], [0.661, 3.987, 22.194], [-5.694, 9.347, 22.207], [-4.019, 6.672, 22.202], [-2.349, 3.99, 22.201], [-0.682, 1.326, 22.203], [-3.014, 14.699, 22.194], [-1.346, 12.013, 22.2], [0.451, 7.58, 23.311], [2.118, 4.899, 23.29], [-4.236, 10.242, 23.317], [-2.565, 7.576, 23.321], [-0.893, 4.902, 23.3], [0.783, 2.218, 23.313], [-5.574, 7.568, 23.31], [-3.898, 4.894, 23.304], [-2.23, 2.223, 23.322], [3.462, 7.575, 23.298], [-2.895, 12.919, 23.302], [-1.226, 10.246, 23.328]]}}, {"contact_face": "(0001)", "contact_strains_percent": [6.9, 2.8], "area_angstrom2": 80.6, "formula": "C54Al20As45Ga20Si18Ti81", "electron_barrier_eV": 0.62, "hole_barrier_eV": 1.12, "interface_energy_J_per_m2": -0.64, "rough_electron_barriers_at_the_semiconductors_upper_and_lower_faces_from_the_field_in_its_middle_eV": [0.57, 0.68], "k_mesh": [6, 2, 1], "largest_force_eV_per_angstrom": 0.034, "relaxation_settled": true, "thickest_mixed_layer_angstrom": 0.0, "contact_atoms": 153, "contact_atoms_over_3.6_angstrom_from_the_semiconductors": 121, "structure_from_the_learned_potential": {"lattice_angstrom": [[4.015, 4.015, 0.0], [-12.044, 8.029, 0.0], [3.081, -0.084, 48.332]], "species": ["Ti", "Ti", "Ti", "Ti", "Ti", "Ti", "Ti", "Ti", "Ti", "C", "C", "C", "C", "C", "C", "C", "C", "C", "Ti", "Ti", "Ti", "Ti", "Ti", "Ti", "Ti", "Ti", "Ti", "As", "As", "As", "As", "As", "Al", "Al", "Al", "Al", "Al", "As", "As", "As", "As", "As", "Ga", "Ga", "Ga", "Ga", "Ga", "As", "As", "As", "As", "As", "Al", "Al", "Al", "Al", "Al", "As", "As", "As", "As", "As", "Ga", "Ga", "Ga", "Ga", "Ga", "As", "As", "As", "As", "As", "Al", "Al", "Al", "Al", "Al", "As", "As", "As", "As", "As", "Ga", "Ga", "Ga", "Ga", "Ga", "As", "As", "As", "As", "As", "Al", "Al", "Al", "Al", "Al", "As", "As", "As", "As", "As", "Ga", "Ga", "Ga", "Ga", "Ga", "As", "As", "As", "As", "As", "Ti", "Ti", "Ti", "Ti", "Ti", "Ti", "Ti", "Ti", "Ti", "C", "C", "C", "C", "C", "C", "C", "C", "C", "Ti", "Ti", "Ti", "Ti", "Ti", "Ti", "Ti", "Ti", "Ti", "C", "C", "C", "C", "C", "C", "C", "C", "C", "Ti", "Ti", "Ti", "Ti", "Ti", "Ti", "Ti", "Ti", "Ti", "Si", "Si", "Si", "Si", "Si", "Si", "Si", "Si", "Si", "Ti", "Ti", "Ti", "Ti", "Ti", "Ti", "Ti", "Ti", "Ti", "C", "C", "C", "C", "C", "C", "C", "C", "C", "Ti", "Ti", "Ti", "Ti", "Ti", "Ti", "Ti", "Ti", "Ti", "C", "C", "C", "C", "C", "C", "C", "C", "C", "Ti", "Ti", "Ti", "Ti", "Ti", "Ti", "Ti", "Ti", "Ti", "Si", "Si", "Si", "Si", "Si", "Si", "Si", "Si", "Si", "Ti", "Ti", "Ti", "Ti", "Ti", "Ti", "Ti", "Ti", "Ti", "C", "C", "C", "C", "C", "C", "C", "C", "C"], "cartesian_positions_angstrom": [[-0.811, 3.318, -15.638], [-10.637, 9.137, -15.639], [-7.495, 10.034, -15.635], [2.315, 4.235, -15.634], [-8.383, 6.891, -15.628], [-5.274, 7.789, -15.624], [-3.05, 5.58, -15.623], [0.094, 6.461, -15.626], [-6.164, 4.67, -15.612], [-2.573, 3.773, -14.424], [-10.179, 7.357, -14.417], [-7.037, 8.234, -14.37], [-1.71, 6.909, -14.337], [0.534, 4.684, -14.344], [-9.281, 10.468, -14.33], [-3.946, 9.155, -14.292], [-4.811, 6.0, -14.28], [-0.363, 1.561, -14.283], [-8.851, 8.646, -13.418], [-1.287, 5.092, -13.415], [1.01, 2.952, -13.364], [-5.763, 9.593, -13.351], [-4.338, 4.188, -13.327], [-7.944, 11.831, -13.318], [-6.559, 6.479, -13.309], [-2.142, 2.006, -13.299], [-3.506, 7.426, -13.294], [2.207, 4.068, -11.377], [-2.257, 3.967, -11.362], [-10.157, 7.992, -11.353], [-5.699, 7.977, -11.346], [-5.989, 4.134, -11.338], [-2.038, 6.048, -9.978], [-10.031, 10.042, -9.964], [-5.997, 10.014, -9.924], [-2.029, 2.004, -9.896], [-6.006, 6.049, -9.846], [-8.025, 10.011, -8.55], [-0.037, 5.998, -8.539], [0.008, 2.038, -8.543], [-8.031, 6.052, -8.493], [-3.987, 6.027, -8.492], [-8.024, 12.047, -7.134], [-4.01, 3.999, -7.103], [-0.005, 4.013, -7.085], [-4.002, 8.042, -7.082], [-8.038, 8.048, -7.071], [-10.051, 8.032, -5.674], [-1.995, 8.03, -5.67], [-6.017, 8.032, -5.669], [2.02, 4.017, -5.686], [-2.011, 4.008, -5.67], [-6.022, 10.037, -4.256], [-2.007, 6.022, -4.256], [-6.022, 6.022, -4.256], [-10.037, 10.037, -4.256], [-2.007, 2.007, -4.256], [-8.029, 6.022, -2.844], [0.0, 6.022, -2.844], [-4.015, 6.022, -2.844], [-8.029, 10.037, -2.844], [0.0, 2.007, -2.844], [-8.029, 8.029, -1.422], [-4.015, 4.015, -1.422], [-4.015, 8.029, -1.422], [0.0, 0.0, -1.422], [0.0, 4.015, -1.422], [-10.037, 8.029, 0.0], [-2.007, 8.029, 0.0], [-6.022, 8.029, 0.0], [2.007, 4.015, 0.0], [-2.007, 4.015, 0.0], [-6.022, 10.037, 1.411], [-2.007, 6.022, 1.411], [-6.022, 6.022, 1.411], [-10.037, 10.037, 1.411], [-2.007, 2.007, 1.411], [-8.029, 6.022, 2.822], [0.0, 6.022, 2.822], [-4.015, 6.022, 2.822], [-8.029, 10.037, 2.822], [0.0, 2.007, 2.822], [-8.029, 8.029, 4.245], [-4.015, 4.015, 4.245], [-4.015, 8.029, 4.245], [0.0, 0.0, 4.245], [0.0, 4.015, 4.245], [-10.038, 8.019, 5.676], [-2.007, 8.018, 5.688], [-6.016, 8.034, 5.672], [2.006, 4.009, 5.674], [-2.01, 4.022, 5.68], [-2.026, 2.009, 7.068], [-6.024, 6.028, 7.07], [1.993, 1.998, 7.073], [-6.001, 10.032, 7.091], [-2.011, 6.016, 7.116], [-8.032, 10.006, 8.469], [-0.028, 2.008, 8.482], [-4.046, 6.018, 8.514], [-8.003, 6.046, 8.523], [0.018, 6.002, 8.533], [-8.023, 12.024, 9.831], [-4.004, 8.041, 9.896], [-4.012, 4.009, 9.923], [0.008, 3.983, 9.932], [-8.044, 8.052, 9.951], [2.08, 3.708, 11.35], [-10.134, 7.98, 11.35], [-2.002, 4.13, 11.366], [-5.977, 8.276, 11.367], [-2.041, 7.832, 11.385], [-9.411, 9.525, 13.287], [-3.985, 8.161, 13.303], [-1.773, 5.932, 13.307], [-0.434, 0.533, 13.314], [-6.169, 10.354, 13.323], [-4.931, 5.005, 13.356], [0.484, 3.752, 13.361], [-7.067, 7.301, 13.415], [-2.59, 2.818, 13.42], [-3.54, 6.379, 14.283], [-7.981, 10.826, 14.282], [0.91, 1.931, 14.297], [-4.418, 3.253, 14.328], [-8.889, 7.727, 14.338], [-6.661, 5.482, 14.348], [1.834, 5.023, 14.386], [-1.303, 4.154, 14.42], [-5.751, 8.59, 14.431], [-10.663, 8.166, 15.614], [-7.561, 9.065, 15.622], [-8.441, 5.923, 15.627], [-2.198, 7.717, 15.632], [2.279, 3.259, 15.628], [-0.84, 2.355, 15.632], [0.027, 5.482, 15.636], [-3.087, 4.609, 15.637], [-5.296, 6.825, 15.636], [-9.327, 9.504, 16.876], [-6.205, 10.402, 16.88], [0.495, 3.702, 16.891], [-0.397, 0.578, 16.88], [-1.745, 5.939, 16.889], [-2.634, 2.814, 16.892], [-3.968, 8.164, 16.892], [-4.865, 5.042, 16.887], [-7.096, 7.274, 16.888], [-7.981, 10.845, 17.939], [-8.876, 7.721, 17.939], [1.831, 5.046, 17.943], [0.94, 1.923, 17.941], [-4.413, 3.261, 17.947], [-1.294, 4.149, 17.946], [-6.647, 5.497, 17.944], [-3.524, 6.385, 17.951], [-5.761, 8.616, 17.94], [2.251, 3.23, 19.896], [-10.688, 8.137, 19.896], [0.018, 5.458, 19.898], [-0.874, 2.337, 19.897], [-2.213, 7.697, 19.898], [-3.103, 4.567, 19.899], [-8.467, 5.908, 19.896], [-5.343, 6.809, 19.898], [-7.568, 9.03, 19.896], [-7.985, 10.841, 21.85], [-8.878, 7.719, 21.85], [1.829, 5.041, 21.849], [0.937, 1.919, 21.849], [-4.417, 3.258, 21.847], [-1.294, 4.149, 21.848], [-6.649, 5.49, 21.848], [-3.526, 6.381, 21.846], [-5.757, 8.612, 21.851], [-9.326, 9.5, 22.91], [-6.204, 10.392, 22.911], [0.488, 3.7, 22.909], [-0.404, 0.578, 22.91], [-1.743, 5.931, 22.907], [-2.635, 2.808, 22.908], [-3.973, 8.162, 22.908], [-4.866, 5.039, 22.907], [-7.096, 7.27, 22.91], [2.269, 3.251, 24.167], [-10.667, 8.158, 24.168], [0.038, 5.482, 24.165], [-0.853, 2.359, 24.166], [-2.192, 7.712, 24.165], [-3.084, 4.59, 24.165], [-8.437, 5.928, 24.167], [-5.314, 6.82, 24.166], [-7.545, 9.05, 24.168], [-7.994, 10.831, 25.43], [-8.885, 7.709, 25.429], [1.82, 5.033, 25.427], [0.928, 1.91, 25.429], [-4.425, 3.248, 25.426], [-1.303, 4.14, 25.426], [-6.654, 5.477, 25.427], [-3.532, 6.37, 25.426], [-5.762, 8.6, 25.428], [-9.333, 9.492, 26.488], [-6.21, 10.383, 26.486], [0.48, 3.694, 26.484], [-0.413, 0.571, 26.486], [-1.75, 5.922, 26.484], [-2.642, 2.801, 26.484], [-3.979, 8.152, 26.485], [-4.872, 5.029, 26.484], [-7.101, 7.26, 26.485], [2.279, 3.271, 28.437], [-10.655, 8.17, 28.436], [0.054, 5.499, 28.439], [-0.839, 2.38, 28.438], [-2.172, 7.722, 28.439], [-3.066, 4.603, 28.44], [-8.415, 5.939, 28.437], [-5.294, 6.831, 28.438], [-7.523, 9.06, 28.436], [-9.331, 9.493, 30.381], [-6.207, 10.382, 30.387], [0.481, 3.701, 30.391], [-0.415, 0.573, 30.388], [-1.748, 5.922, 30.396], [-2.639, 2.802, 30.394], [-3.978, 8.152, 30.391], [-4.87, 5.029, 30.394], [-7.095, 7.262, 30.388], [-7.99, 10.833, 31.447], [-8.887, 7.712, 31.445], [1.821, 5.034, 31.446], [0.932, 1.906, 31.442], [-4.424, 3.251, 31.461], [-1.306, 4.143, 31.455], [-6.65, 5.472, 31.446], [-3.526, 6.365, 31.457], [-5.762, 8.6, 31.444]]}, "structure_relaxed_in_r2scan": {"lattice_angstrom": [[4.015, 4.015, 0.0], [-12.044, 8.029, 0.0], [3.088, -0.105, 48.418]], "species": ["Ti", "Ti", "Ti", "Ti", "Ti", "Ti", "Ti", "Ti", "Ti", "C", "C", "C", "C", "C", "C", "C", "C", "C", "Ti", "Ti", "Ti", "Ti", "Ti", "Ti", "Ti", "Ti", "Ti", "As", "As", "As", "As", "As", "Al", "Al", "Al", "Al", "Al", "As", "As", "As", "As", "As", "Ga", "Ga", "Ga", "Ga", "Ga", "As", "As", "As", "As", "As", "Al", "Al", "Al", "Al", "Al", "As", "As", "As", "As", "As", "Ga", "Ga", "Ga", "Ga", "Ga", "As", "As", "As", "As", "As", "Al", "Al", "Al", "Al", "Al", "As", "As", "As", "As", "As", "Ga", "Ga", "Ga", "Ga", "Ga", "As", "As", "As", "As", "As", "Al", "Al", "Al", "Al", "Al", "As", "As", "As", "As", "As", "Ga", "Ga", "Ga", "Ga", "Ga", "As", "As", "As", "As", "As", "Ti", "Ti", "Ti", "Ti", "Ti", "Ti", "Ti", "Ti", "Ti", "C", "C", "C", "C", "C", "C", "C", "C", "C", "Ti", "Ti", "Ti", "Ti", "Ti", "Ti", "Ti", "Ti", "Ti", "C", "C", "C", "C", "C", "C", "C", "C", "C", "Ti", "Ti", "Ti", "Ti", "Ti", "Ti", "Ti", "Ti", "Ti", "Si", "Si", "Si", "Si", "Si", "Si", "Si", "Si", "Si", "Ti", "Ti", "Ti", "Ti", "Ti", "Ti", "Ti", "Ti", "Ti", "C", "C", "C", "C", "C", "C", "C", "C", "C", "Ti", "Ti", "Ti", "Ti", "Ti", "Ti", "Ti", "Ti", "Ti", "C", "C", "C", "C", "C", "C", "C", "C", "C", "Ti", "Ti", "Ti", "Ti", "Ti", "Ti", "Ti", "Ti", "Ti", "Si", "Si", "Si", "Si", "Si", "Si", "Si", "Si", "Si", "Ti", "Ti", "Ti", "Ti", "Ti", "Ti", "Ti", "Ti", "Ti", "C", "C", "C", "C", "C", "C", "C", "C", "C"], "cartesian_positions_angstrom": [[-0.831, 3.352, -15.614], [-10.649, 9.16, -15.607], [-7.507, 10.063, -15.604], [2.303, 4.258, -15.604], [-8.398, 6.927, -15.603], [-5.279, 7.824, -15.598], [-3.064, 5.602, -15.596], [0.081, 6.492, -15.603], [-6.177, 4.701, -15.587], [-2.584, 3.809, -14.4], [-10.183, 7.396, -14.382], [-7.05, 8.27, -14.348], [-1.721, 6.943, -14.321], [0.511, 4.7, -14.315], [-9.312, 10.495, -14.3], [-3.962, 9.175, -14.253], [-4.838, 6.025, -14.247], [-0.389, 1.579, -14.249], [-8.858, 8.673, -13.384], [-1.303, 5.122, -13.387], [0.985, 2.973, -13.328], [-5.784, 9.63, -13.32], [-4.364, 4.197, -13.307], [-7.969, 11.84, -13.296], [-6.581, 6.513, -13.296], [-2.178, 2.035, -13.294], [-3.513, 7.44, -13.28], [2.198, 4.06, -11.348], [-2.236, 3.959, -11.336], [-10.153, 7.983, -11.327], [-5.718, 7.971, -11.324], [-5.996, 4.108, -11.306], [-2.029, 6.034, -9.961], [-10.023, 10.031, -9.95], [-6.007, 10.0, -9.925], [-2.026, 2.001, -9.885], [-6.01, 6.04, -9.842], [-8.023, 10.005, -8.525], [-0.031, 5.995, -8.513], [0.012, 2.03, -8.523], [-8.039, 6.044, -8.483], [-3.99, 6.021, -8.479], [-8.021, 12.042, -7.124], [-4.008, 3.998, -7.092], [-0.001, 4.008, -7.073], [-4.004, 8.036, -7.078], [-8.039, 8.036, -7.063], [-10.05, 8.03, -5.665], [-1.998, 8.03, -5.664], [-6.019, 8.031, -5.664], [2.021, 4.014, -5.678], [-2.008, 4.008, -5.662], [-6.022, 10.037, -4.256], [-2.007, 6.022, -4.256], [-6.022, 6.022, -4.256], [-10.037, 10.037, -4.256], [-2.007, 2.007, -4.256], [-8.029, 6.022, -2.844], [0.0, 6.022, -2.844], [-4.015, 6.022, -2.844], [-8.029, 10.037, -2.844], [0.0, 2.007, -2.844], [-8.029, 8.029, -1.422], [-4.015, 4.015, -1.422], [-4.015, 8.029, -1.422], [0.0, 0.0, -1.422], [0.0, 4.015, -1.422], [-10.037, 8.029, 0.0], [-2.007, 8.029, 0.0], [-6.022, 8.029, 0.0], [2.007, 4.015, 0.0], [-2.007, 4.015, 0.0], [-6.022, 10.037, 1.411], [-2.007, 6.022, 1.411], [-6.022, 6.022, 1.411], [-10.037, 10.037, 1.411], [-2.007, 2.007, 1.411], [-8.029, 6.022, 2.822], [0.0, 6.022, 2.822], [-4.015, 6.022, 2.822], [-8.029, 10.037, 2.822], [0.0, 2.007, 2.822], [-8.029, 8.029, 4.245], [-4.015, 4.015, 4.245], [-4.015, 8.029, 4.245], [0.0, 0.0, 4.245], [0.0, 4.015, 4.245], [-10.036, 8.02, 5.662], [-2.004, 8.017, 5.671], [-6.014, 8.032, 5.655], [2.008, 4.013, 5.661], [-2.008, 4.027, 5.663], [-2.007, 2.015, 7.054], [-6.008, 6.025, 7.053], [2.005, 2.0, 7.063], [-5.994, 10.029, 7.076], [-1.997, 6.016, 7.106], [-8.019, 10.014, 8.452], [-0.013, 2.019, 8.467], [-4.031, 6.023, 8.493], [-7.988, 6.044, 8.49], [0.036, 6.009, 8.507], [-8.012, 12.033, 9.824], [-3.993, 8.047, 9.878], [-3.995, 4.011, 9.914], [0.039, 3.999, 9.925], [-8.026, 8.048, 9.93], [2.094, 3.685, 11.32], [-10.102, 7.976, 11.303], [-1.97, 4.117, 11.328], [-5.955, 8.286, 11.337], [-2.03, 7.804, 11.345], [-9.415, 9.518, 13.271], [-4.011, 8.179, 13.289], [-1.775, 5.939, 13.286], [-0.462, 0.543, 13.294], [-6.172, 10.366, 13.297], [-4.945, 5.013, 13.316], [0.449, 3.752, 13.32], [-7.091, 7.297, 13.377], [-2.61, 2.81, 13.38], [-3.552, 6.391, 14.24], [-7.998, 10.84, 14.238], [0.898, 1.935, 14.25], [-4.436, 3.266, 14.285], [-8.914, 7.722, 14.305], [-6.672, 5.486, 14.307], [1.805, 5.017, 14.348], [-1.334, 4.139, 14.371], [-5.779, 8.582, 14.391], [-10.686, 8.162, 15.578], [-7.572, 9.063, 15.584], [-8.461, 5.919, 15.594], [-2.213, 7.711, 15.592], [2.253, 3.248, 15.592], [-0.866, 2.356, 15.599], [0.01, 5.477, 15.596], [-3.101, 4.604, 15.597], [-5.322, 6.828, 15.603], [-9.342, 9.503, 16.831], [-6.221, 10.399, 16.843], [0.474, 3.698, 16.855], [-0.416, 0.579, 16.836], [-1.759, 5.936, 16.847], [-2.651, 2.81, 16.858], [-3.985, 8.164, 16.851], [-4.877, 5.044, 16.842], [-7.115, 7.272, 16.858], [-8.006, 10.839, 17.888], [-8.899, 7.718, 17.89], [1.812, 5.034, 17.897], [0.921, 1.909, 17.895], [-4.437, 3.257, 17.894], [-1.311, 4.147, 17.903], [-6.663, 5.483, 17.898], [-3.542, 6.379, 17.903], [-5.774, 8.612, 17.901], [2.269, 3.245, 19.898], [-10.684, 8.165, 19.899], [0.028, 5.494, 19.897], [-0.868, 2.349, 19.897], [-2.195, 7.733, 19.899], [-3.119, 4.592, 19.899], [-8.459, 5.937, 19.895], [-5.321, 6.809, 19.897], [-7.576, 9.072, 19.896], [-7.998, 10.838, 21.884], [-8.892, 7.718, 21.879], [1.818, 5.035, 21.877], [0.924, 1.914, 21.878], [-4.43, 3.253, 21.88], [-1.307, 4.146, 21.874], [-6.659, 5.484, 21.877], [-3.538, 6.376, 21.877], [-5.768, 8.608, 21.874], [-9.335, 9.503, 22.944], [-6.211, 10.393, 22.942], [0.477, 3.703, 22.939], [-0.413, 0.583, 22.944], [-1.752, 5.931, 22.938], [-2.643, 2.809, 22.939], [-3.984, 8.166, 22.938], [-4.874, 5.044, 22.942], [-7.105, 7.273, 22.938], [2.259, 3.254, 24.203], [-10.676, 8.164, 24.203], [0.028, 5.486, 24.201], [-0.863, 2.362, 24.202], [-2.201, 7.716, 24.2], [-3.094, 4.594, 24.2], [-8.446, 5.932, 24.201], [-5.324, 6.822, 24.2], [-7.554, 9.056, 24.203], [-8.004, 10.835, 25.461], [-8.893, 7.713, 25.464], [1.808, 5.039, 25.466], [0.917, 1.917, 25.465], [-4.436, 3.252, 25.458], [-1.312, 4.145, 25.463], [-6.666, 5.486, 25.463], [-3.544, 6.375, 25.458], [-5.773, 8.606, 25.464], [-9.339, 9.502, 26.526], [-6.218, 10.396, 26.524], [0.472, 3.703, 26.529], [-0.42, 0.58, 26.525], [-1.76, 5.935, 26.521], [-2.654, 2.812, 26.525], [-3.986, 8.16, 26.524], [-4.879, 5.042, 26.523], [-7.11, 7.271, 26.529], [2.284, 3.242, 28.508], [-10.697, 8.149, 28.506], [0.011, 5.504, 28.509], [-0.857, 2.37, 28.508], [-2.182, 7.711, 28.507], [-3.092, 4.591, 28.507], [-8.44, 5.918, 28.508], [-5.311, 6.82, 28.508], [-7.541, 9.078, 28.506], [-9.338, 9.499, 30.502], [-6.214, 10.393, 30.511], [0.472, 3.703, 30.504], [-0.413, 0.577, 30.509], [-1.756, 5.935, 30.517], [-2.648, 2.812, 30.515], [-3.978, 8.16, 30.512], [-4.868, 5.039, 30.514], [-7.106, 7.269, 30.505], [-8.002, 10.833, 31.562], [-8.894, 7.715, 31.559], [1.813, 5.041, 31.546], [0.923, 1.913, 31.555], [-4.432, 3.255, 31.577], [-1.313, 4.149, 31.562], [-6.656, 5.482, 31.556], [-3.537, 6.373, 31.572], [-5.767, 8.609, 31.549]]}}], "notes_on_the_results": {"notes": ["in cells 1 and 2 the two interfaces together are rich in the semiconductor's anions, as the search could choose among a face's endings and add atoms; a real contact with fewer to draw on could have another barrier", "a negative interface energy may mean that the two crystals gain by reacting, or may come from where a free chemical potential was put in its range. The barrier is that of the arrangements found, and another search could give a different one", "the search could add or remove atoms at the chemical potentials given, as if from a reservoir, and the interface energy includes what that gained; had the two crystals been their only source, with pure elements left over or the alloy's proportions shifted, the same cells would give 1.47 J/m², or less if those elements reacted in turn", "along (001) this ordered alloy is a stack of pure planes, and the search tried only three of each face's four endings, so which parent compound's layer meets the contact, and a surplus of up to a plane, may come from that limit or from only a slight preference"]}, "run_times": ["structure search with the learned potential PET-MAD, 3 runs (235 to 287 atoms): 1,321 to 1,905 s each on 16 vCPUs (AMD EPYC).", "r²SCAN relaxation in our DFT code, 2 runs (235 to 238 atoms): 218 to 494 s each on 60 vCPUs (AMD EPYC).", "r²SCAN single point in our DFT code (235 atoms): 1,529 s on 60 vCPUs (AMD EPYC).", "r²SCAN single point in our DFT code (238 atoms): 267 s on 60 vCPUs (AMD EPYC)."]}